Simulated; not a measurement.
{"formula": "Ga2O3", "space_group": "Pna2_1", "property": "electric field gradients and quadrupole couplings", "method": {"name": "r²SCAN", "program": "dft", "known_error": "In our tests on 74 crystals, 83 quadrupole couplings of various elements lay typically 10% from the measured ones, and within 25% four times in five, though small ones can be far off."}, "notes": ["The gradients are for atoms at rest. Vzz is the tensor's principal value of largest size. A coupling is the size of eQVzz/h, for the isotope's tabulated quadrupole moment Q (Stone, IAEA, INDC(NDS)-0833, 2021). A site's number counts its element's sites in the structure's order.", "The remaining notes are on the crystal's structure and ground state.", "The gap in r²SCAN is typically 20 to 30% too narrow, by our tests."], "caution": "Some of these results are doubtful; see the notes after them.", "structure": {"cell": {"a": 5.043, "b": 8.671, "c": 9.285}, "sites": [["Ga", "4a", 0.1788, 0.0319, 0], ["Ga", "4a", 0.1785, 0.3483, 0.2023], ["Ga", "4a", 0.1875, 0.6617, 0.013], ["Ga", "4a", 0.1922, 0.3493, 0.7907], ["O", "4a", 0.021, 0.1675, 0.1422], ["O", "4a", 0.0221, 0.4881, 0.637], ["O", "4a", 0.0272, 0.8247, 0.1306], ["O", "4a", 0.1509, 0.0019, 0.4075], ["O", "4a", 0.1508, 0.6708, 0.375], ["O", "4a", 0.1536, 0.3409, 0.4018]], "relaxed_in": "r²SCAN", "starting_structure": "a calculated one from the Materials Cloud three-dimensional crystals database, as copied in the data set Massive Atomic Diversity"}, "values": {"sites": {"Ga1": {"Vzz_1e21_V_per_m2": -3.6, "asymmetry": 0.98, "isotope": "69Ga", "quadrupole_coupling_size_MHz": 14.9, "highest_NQR_line_MHz": 8.54}, "Ga2": {"Vzz_1e21_V_per_m2": -3.06, "asymmetry": 0.28, "Vzz_axis": "at 21° to its shortest bond (to O)", "isotope": "69Ga", "quadrupole_coupling_size_MHz": 12.7, "highest_NQR_line_MHz": 6.41}, "Ga3": {"Vzz_1e21_V_per_m2": -7.54, "asymmetry": 0.3, "Vzz_axis": "towards a neighbouring O", "isotope": "69Ga", "quadrupole_coupling_size_MHz": 31.2, "highest_NQR_line_MHz": 15.8}, "Ga4": {"Vzz_1e21_V_per_m2": 3.28, "asymmetry": 0.54, "Vzz_axis": "at 32° to its shortest bond (to O)", "isotope": "69Ga", "quadrupole_coupling_size_MHz": 13.6, "highest_NQR_line_MHz": 7.09}, "O1": {"Vzz_1e21_V_per_m2": -10.7, "asymmetry": 0.13, "isotope": "17O", "quadrupole_coupling_size_MHz": 6.64, "highest_NQR_line_MHz": 1.99}, "O2": {"Vzz_1e21_V_per_m2": 3.85, "asymmetry": 0.07, "isotope": "17O", "quadrupole_coupling_size_MHz": 2.38, "highest_NQR_line_MHz": 0.714}, "O3": {"Vzz_1e21_V_per_m2": 3.75, "asymmetry": 0.78, "isotope": "17O", "quadrupole_coupling_size_MHz": 2.32, "highest_NQR_line_MHz": 0.636}, "O4": {"Vzz_1e21_V_per_m2": -9.48, "asymmetry": 0.28, "isotope": "17O", "quadrupole_coupling_size_MHz": 5.87, "highest_NQR_line_MHz": 1.73}, "O5": {"Vzz_1e21_V_per_m2": -9.64, "asymmetry": 0.3, "isotope": "17O", "quadrupole_coupling_size_MHz": 5.97, "highest_NQR_line_MHz": 1.76}, "O6": {"Vzz_1e21_V_per_m2": 3.96, "asymmetry": 0.16, "isotope": "17O", "quadrupole_coupling_size_MHz": 2.45, "highest_NQR_line_MHz": 0.732}}}, "ground_state": {"method": "r²SCAN", "program": "dft", "energy_above_hull_meV_per_atom": 16, "magnetic_order": "none"}, "notes_on_the_results": {"notes": ["By Löwdin's projections, Ga1's p orbital along the axis of Vzz holds 0.42 electrons, and the two across it 0.41 each on average; Ga3's p orbital along the axis of Vzz holds 0.44 electrons, and the two across it 0.42 each on average; Ga4's p orbital along the axis of Vzz holds 0.41 electrons, and the two across it 0.42 each on average. These counts move charge from anions to cations, so they compare only between sites with like neighbours, and to about 0.03 electron. In our tests an imbalance of under 0.2 electron followed the gradient poorly.", "Where the asymmetry is near 1, Vzz's sign and axis say little.", "The remaining notes are on the crystal's structure and ground state.", "The crystal lies 16 meV per atom above another structure of this formula, a measured one (COD 2004987) in space group C2/m."]}, "run_times": {"this_property": ["r²SCAN single point with electric field gradients (40 atoms, 90 k-points): 14 s on 16 vCPUs (AMD EPYC).", "r²SCAN single point (40 atoms, 90 k-points): 28 s on 16 vCPUs (AMD EPYC).", "Together these used 11 vCPU-minutes."]}}